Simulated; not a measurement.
{"formula": "Mn2Ga2S5", "space_group": "P-3m1", "property": "magnetocrystalline anisotropy and orbital moments", "method": {"name": "r²SCAN with spin–orbit coupling, in the projected form, by second variation", "program": "dft", "known_error": "On insulators with first-row d³ or high-spin d⁵ ions in our tests, it missed the measured anisotropy by up to 0.35 meV per magnetic atom. On eight of those in the DFT code, second variation missed by up to 0.13 meV, which was half of that crystal's measured value, and gave the wrong sign for one with a tiny anisotropy. r²SCAN has no unique form for spins that can tilt. On 60 random magnets with small cells, in the DFT code but with older PAW data and coarser k-meshes, the spin–orbit part in its multicollinear form, which we trust less, differed from the projected form's by a median of 21%, and had the other sign for 6. In the projected form, second variation came within 10% of self-consistent runs for 56 of the 58 of those that had both."}, "notes": ["The anisotropy is for 0 K, and includes the dipolar energy. We haven't tested the orbital moments against measurements.", "The remaining notes are on the crystal's structure and ground state.", "Without a U, the gap in r²SCAN+rVV10 of a compound with moments on an open d shell can be several times too narrow.", "r²SCAN+rVV10 can choose the wrong magnetic order, or give one to a crystal that really has none."], "caution": "The crystal's structure or ground state is in some doubt; see the notes after the results.", "structure": {"cell": {"a": 3.671, "c": 15.216}, "sites": [["Mn", "2d", "1/3", "2/3", 0.0985], ["Ga", "2d", "1/3", "2/3", 0.6698], ["S", "1a", 0, 0, 0], ["S", "2d", "1/3", "2/3", 0.3958], ["S", "2d", "1/3", "2/3", 0.8136]], "relaxed_in": "r²SCAN+rVV10", "starting_structure": "a calculated one from the Materials Project"}, "values": {"anisotropy_constant_MJ_per_m3": 0.091, "anisotropy_energy_meV_per_magnetic_atom": 0.051, "easy_axis": "[0.27 0.55 1]", "hard_axis": "[0.50 1 −0.02]", "direction_is_clear_of_the_known_error": false, "orbital_moments_μB": {"spins along [0.27 0.55 1]": {"Mn": 0.006}, "spins along a": {"Mn": 0.005}}}, "ground_state": {"method": "r²SCAN+rVV10", "program": "dft", "energy_above_hull_meV_per_atom": 14, "magnetic_order": "antiferromagnetic"}, "notes_on_the_results": {"notes": ["In the calculated order, spins are opposed in 5/9 of the Mn–Mn pairs at 3.67 Å and in all at 5.19 Å. The real crystal's pattern can be another.", "Spin–orbit coupling is added to the collinear state by second variation. In r²SCAN the spin moments within atomic spheres are Mn ±4.26 μB. Without spin–orbit coupling, and on a rough k-mesh, the gap is about 0.9 eV.", "The easiest direction comes out as [0.27 0.55 1]. Spins along a cost 0.051 meV per magnetic atom more, and along [0.50 1 −0.02], the hardest, 0.169. The barrier between the first two is K = 0.091 MJ/m³. In our tests on insulators semilocal functionals have missed by as much as this K, so which direction is easiest is in some doubt. The order has less symmetry than the crystal, and this is for the domain whose spins are reversed by the shortest step along [110] and kept by that along a.", "In meV per magnetic atom, the energy along a less that along [0.27 0.55 1] is made of +0.069 from spin–orbit coupling in second variation and −0.018 from the dipolar fields between the atoms (without a sample's shape). Half the change in each element's spin–orbit energy is Mn +0.039, Ga +0.014, S +0.017. That splits what two elements cause together equally between them, and would add up to the first part if second order were exact.", "Orbital moments are means over a site's atoms, projected on orthogonalised (Löwdin) atomic orbitals, in second variation, and positive where parallel to the atom's spin.", "The dipolar part is summed over the spin density of the run without spin–orbit coupling. It leaves out each atom's field on itself, taking an atom to be all the points that lie nearest to it.", "In its projected form, r²SCAN sees the spin density only along the direction that is being tested, so a tilt of the spins away from that direction has no exchange field.", "The finest k-mesh has 480 points, with a smearing of 0.05 eV. The directions are compared by their free energies at that smearing. The PAW data and the cutoff, of 528 eV, are the defaults of the DFT code.", "The remaining notes are on the crystal's structure and ground state.", "In its magnetic order, a distortion shifts atoms by up to 0.03 Å, which is averaged out in the structure that is given."]}, "run_times": {"this_property": ["r²SCAN single point (18 atoms, 60 k-points, spin-polarised): 50 s on 4 vCPUs (Intel Xeon).", "NumPy and SciPy, dipolar sum over the spin density: 20 s on 4 vCPUs (Intel Xeon).", "r²SCAN single point with force-theorem magnetic anisotropy, continued from the converged state, 2 runs (18 atoms, 60 k-points, spin-polarised): 3.9 min and 11 min (480-point k-mesh for the non-self-consistent bands) on 4 vCPUs (Intel Xeon).", "Together these used 63 vCPU-minutes."]}}